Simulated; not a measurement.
{"formula": "CuMg2Se3", "space_group": "P6_3/mcm", "property": "orbital make-up of the electronic states", "method": {"name": "r²SCAN, with Löwdin's projections of the states", "program": "our DFT code", "known_error": "In our tests on 61 crystals, our DFT code and VASP agreed within 0.05 eV on a centre and 1 point on a share nine times in ten, but another choice of orbitals often changes a share by 10 to 60% of itself, and typically moves a centre by 0.1 eV, or by 0.3 for an early metal's d and 0.7 for a metal's p."}, "notes": ["Our DFT code projects the states on free atoms' orbitals, made orthogonal by Löwdin's method, and our own script averages over energy, so counts and shares are approximate.", "A shell's centre is the mean energy of the middle 80% of its filled states, over all its element's atoms, and its marks are the means around their 10% and 90% points. Its count includes its share of the bonds, so a formally empty shell has one too.", "Energies are from the Fermi level, and states are counted down to −12 eV, or −17 for Se 4p. A shell may have gaps between its marks, so its centre is a mean and needn't be a level. Weight in a distant band can pull a mark far out, and the centre too.", "Densities of states are of both spins, and are converged to about 5%, except beside narrow peaks and in dips. Those at the Fermi level are averaged over about 0.1 eV, so beside a steep edge they take in its tail.", "The rest of the states lies in shells that aren't named, such as most elements' outer s, or in no orbital, as between the atoms. Most metals' empty p shells aren't projected on, so their neighbours' counts and shares take in part of that weight.", "These states are calculated without spin–orbit coupling, which would split Se 4p."], "values": {"filled_shells": {"Cu 3d": {"electrons_per_atom": 9.6, "centre_eV": -1.9, "lower_mark_eV": -3.3, "upper_mark_eV": -0.6}, "Se 4p": {"electrons_per_atom": 5.2, "centre_eV": -2.42, "lower_mark_eV": -4.4, "upper_mark_eV": -0.5}}, "states_at_the_fermi_level_per_eV_per_atom": 0.39, "mean_states_per_eV_per_atom_in_ranges_from_the_fermi_level": {"−1.5 to 0 eV": 0.96, "−0.3 to 0 eV": 0.55, "0 to 0.3 eV": 0.34, "0 to 1.5 eV": 0.11}, "shares_at_the_fermi_level_percent": {"Se 4p": 70, "Cu 3d": 26, "the rest": 4}, "states_at_the_fermi_level_per_eV_per_atom_of_its_element": {"Cu 3d": 0.61, "Se 4p": 0.55}}, "structure": {"cell": {"a": 6.561, "c": 6.828}, "sites": [["Cu", "2a", 0, 0, 0.25], ["Mg", "4d", "1/3", "2/3", 0], ["Se", "6g", 0.3506, 0, 0.25]], "relaxed_in": "r²SCAN", "starting_structure": "a calculated one from the Alexandria database"}, "ground_state": {"method": "r²SCAN", "program": "our DFT code", "energy_above_hull_meV_per_atom": 112, "magnetic_order": "none"}, "notes_on_the_results": {"notes": ["Within 1.5 eV of the Fermi level the density of states, per eV and atom and averaged over about 0.1 eV, is highest (1.40) at the lower end of that range. Within 1.5 eV of the Fermi level it is lowest (0.000) at the upper end of that range."]}, "run_times": {"this_property": ["Our DFT code, r²SCAN single point with density of states (12 atoms, 180 k-points, 1,440-point k-mesh for the density of states): 19 s on 16 vCPUs (AMD EPYC)."]}}